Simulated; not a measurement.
{"formula": "Sc4MgRh2Ga", "space_group": "R-3m", "property": "Bader charges", "method": {"name": "r²SCAN, with Bader's analysis of the density", "program": "our DFT code", "known_error": "In our tests on over 100 crystals, our DFT code's and VASP's mean charges of an element differed by 0.01 e in the median, and by about 0.3 e at most, in perchlorates, where our DFT code's match a calculation with all the electrons."}, "notes": ["Sites are numbered by element in the order of the structure's list, and are given only where an element's atoms differ by 0.05 e or more.", "A Bader charge is not an oxidation state: in a salt it's usually smaller, and in an alloy it also counts how the atoms share the space.", "Our own script averages the atoms' charges, and gives any maximum of the density on a bond between two like atoms of a non-metal or metalloid to those atoms.", "Electrons between the atoms, as in an electride, count as an atom's unless the density has a maximum there."], "values": {"mean_charges_e": {"Sc": 1.46, "Mg": 1.3, "Rh": -2.91, "Ga": -1.32}, "charges_of_unlike_sites_e": {"Sc1": 1.49, "Sc2": 1.43}, "mean_basin_volumes_Å3": {"Sc": 11.7, "Mg": 7.4, "Rh": 34.2, "Ga": 23.7}}, "structure": {"cell": {"a": 4.677, "c": 23.164}, "sites": [["Sc", "6c", 0, 0, 0.1274], ["Sc", "6c", 0, 0, 0.378], ["Mg", "3a", 0, 0, 0], ["Rh", "6c", 0, 0, 0.2536], ["Ga", "3b", 0, 0, 0.5]], "relaxed_in": "r²SCAN", "starting_structure": "a calculated one from the Alexandria database"}, "ground_state": {"method": "r²SCAN", "program": "our DFT code", "energy_above_hull_meV_per_atom": 89, "magnetic_order": "none"}, "run_times": {"this_property": ["Our DFT code, r²SCAN single point with Bader charges (8 atoms, 784 k-points): 23 s on 4 vCPUs (AMD EPYC)."]}}